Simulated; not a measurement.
{"formula": "Ra2Pt3O8", "space_group": "C2/m", "property": "band gap", "method": {"name": "HSE06, without phonons or spin–orbit coupling, but for the values that name the coupling", "program": "dft", "known_error": "We have no test on such crystals, and in our tests on nine compounds of Pd, Pt or Ir without moments, none an oxide, fluoride or chloride, HSE06 missed the measured gap by 0.3 eV on average, either way."}, "notes": ["HSE06's band edges were sought on its k-mesh, at points where the ground state's bands lie at or near their edges, and where its own levels pointed to a narrower gap. So a place that symmetry doesn't fix is usually taken from those bands, and is only rough.", "The change that spin–orbit coupling makes to the gap is from HSE06 made self-consistent with it.", "Coordinates of k are in the reciprocal axes of the conventional cell.", "The remaining notes are on the crystal's structure and ground state.", "Rough estimates, from structures that learned potentials relaxed, put some other structures of this formula higher, and DFT didn't calculate them.", "Nearly all the compounds of Ra from which the hull is built are copies of like elements' compounds, so a missing competing phase is likelier than usual."], "values": {"band_gap_eV": 2.33, "gap_type": "indirect", "valence_top_at": "zone-boundary point k = (0, 0, 0.5)", "conduction_bottom_at": "near k = (0.2, 0.41, −0.43)", "least_direct_gap_eV": 2.45, "least_direct_gap_at": "near k = (0, 0.22, 0.5)", "band_gap_with_spin_orbit_eV": 2.44, "least_direct_gap_with_spin_orbit_eV": 2.54}, "structure": {"cell": {"a": 12.665, "b": 6.373, "c": 5.469, "beta": 109.85}, "sites": [["Ra", "4i", 0.2816, 0, 0.8239], ["Pt", "2a", 0, 0, 0], ["Pt", "4h", 0, 0.2515, 0.5], ["O", "4i", 0.0816, 0, 0.3961], ["O", "4i", 0.4111, 0, 0.5474], ["O", "8j", 0.0892, 0.2209, 0.8847]], "relaxed_in": "r²SCAN", "starting_structure": "a guess, made by putting other elements into another crystal's structure, with its cell estimated from like compounds, by learned potentials and a fit to DFT's volumes"}, "ground_state": {"method": "r²SCAN", "program": "dft", "energy_above_hull_meV_per_atom": 54, "band_gap_eV": 1.04, "band_gap_with_spin_orbit_eV": 1.12, "magnetic_order": "none"}, "run_times": {"this_property": ["HSE06 single point with band energies (13 atoms, 75 k-points, bands at 7 k-points): 30 s on 32 vCPUs (Intel Xeon).", "HSE06 single point with band energies (13 atoms, 24 k-points, bands at 3 k-points): 29 s on 16 vCPUs (Intel Xeon).", "HSE06+SOC single point with band energies (13 atoms, 24 k-points, bands at 3 k-points): 11 min on 32 vCPUs (Intel Xeon).", "Together these used 6.2 vCPU-hours."]}}